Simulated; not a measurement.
{"formula": "La3Ni2RhPt6", "space_group": "R-3m", "property": "Bader charges", "method": {"name": "r²SCAN, with Bader's analysis of the density", "program": "our DFT code", "known_error": "In our tests on over 100 crystals, our DFT code's and VASP's mean charges of an element differed by 0.01 e in the median, and by about 0.3 e at most, in perchlorates, where our DFT code's match a calculation with all the electrons."}, "notes": ["Sites are numbered by element in the order of the structure's list, and are given only where an element's atoms differ by 0.05 e or more.", "A Bader charge is not an oxidation state: in a salt it's usually smaller, and in an alloy it also counts how the atoms share the space.", "Our own script averages the atoms' charges, and gives any maximum of the density on a bond between two like atoms of a non-metal or metalloid to those atoms.", "Electrons between the atoms, as in an electride, count as an atom's unless the density has a maximum there.", "The values leave out spin–orbit coupling.", "The remaining notes are on the crystal's structure and ground state.", "r²SCAN can give a metal moments that are too large, or that the real one lacks, and can choose the wrong order."], "structure": {"cell": {"a": 5.418, "c": 25.889}, "sites": [["La", "3a", 0, 0, 0], ["La", "6c", 0, 0, 0.1406], ["Ni", "6c", 0, 0, 0.333], ["Rh", "3b", 0, 0, 0.5], ["Pt", "18h", 0.1661, 0.8339, 0.2547]], "relaxed_in": "r²SCAN", "starting_structure": "a calculated one from the Open Quantum Materials Database"}, "values": {"mean_charges_e": {"La": 1.57, "Ni": 0.14, "Rh": -0.48, "Pt": -0.75}, "charges_of_unlike_sites_e": {"La1": 1.66, "La2": 1.53}, "mean_basin_volumes_Å3": {"La": 19.7, "Ni": 12.0, "Rh": 18.0, "Pt": 19.7}}, "ground_state": {"method": "r²SCAN", "program": "our DFT code", "energy_above_hull_meV_per_atom": 10, "magnetic_order": "antiferromagnetic"}, "run_times": {"this_property": ["Our DFT code, r²SCAN single point with Bader charges (24 atoms, 256 k-points, spin-polarised): 62 s on 16 vCPUs (AMD EPYC)."]}}